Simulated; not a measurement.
{"formula": "BaInGeF", "space_group": "P4/nmm", "property": "relaxed structure and formation energy", "method": {"name": "r²SCAN+rVV10", "program": "dft", "known_error": "On compounds with a large volume per atom in our tests, it missed measured formation enthalpies by 0.06 eV per atom and volumes by 1.7% on average. Its competing phases and elements may have used any of our builds. Put on one zero, their energies agreed within 0.13 meV per atom in nine of ten, but about one magnetic run in fifty ended in another state."}, "notes": ["A learned potential took the relaxation's first steps, and DFT finished it. No distortion of lower symmetry was looked for, except any that an order of spins or orbitals brings, so the crystal may be unstable against one.", "The hull is built from a list of measured and predicted phases of these elements, in the same method. Most of those were relaxed by a learned potential and then loosely by DFT, which in a few left the potential's cell as it was.", "The states at the Fermi level are averaged over about 0.1 eV.", "The formation energy is relative to bcc Ba, fcc In, diamond Ge and F₂ molecules.", "Our list of phases has no other structure of this formula, so none was compared."], "caution": "Some of these results are doubtful; see the notes after them.", "values": {"formation_energy_eV_per_atom": -1.866, "energy_above_hull_meV_per_atom": 0, "cohesive_energy_eV_per_atom": 4.32, "band_gap_eV": 0.0, "states_at_fermi_level_per_eV_per_atom": 0.12, "unenhanced_sommerfeld_coefficient_mJ_per_K2_per_mol_of_atoms": 0.29, "density_g_per_cm3": 6.03, "volume_Å3_per_atom": 23.67, "magnetic_order": "none", "dimensions_of_bonding": 3, "is_polar": false, "nearest_neighbours_Å": {"Ba–F": 2.65, "In–Ge": 2.83}, "neighbours": {"Ba": "4 F at 2.65 Å and 4 Ge at 3.53 Å", "In": "4 Ge at 2.83 Å and 4 In at 3.15 Å", "Ge": "4 In at 2.83 Å and 4 Ba at 3.53 Å", "F": "4 Ba at 2.65 Å [FBa₄ tetrahedron, angles 107 to 115°]"}, "lowest_mixture_of_other_formulas": [{"formula": "BaF2", "space_group": "Fm-3m", "share_of_atoms": 0.375, "formation_energy_eV_per_atom": -4.222, "structure_is_from": "the Materials Project"}, {"formula": "BaIn4", "space_group": "I4/mmm", "share_of_atoms": 0.312, "formation_energy_eV_per_atom": -0.516, "structure_is_from": "the Materials Project"}, {"formula": "BaGe2", "space_group": "Pnma", "share_of_atoms": 0.188, "formation_energy_eV_per_atom": -0.644, "structure_is_from": "the Materials Project"}, {"formula": "Ge", "share_of_atoms": 0.125}], "energy_above_that_mixture_meV_per_atom": -1}, "structure": {"origin_choice": 2, "cell": {"a": 4.452, "c": 9.552}, "sites": [["Ba", "2c", 0.25, 0.25, 0.3503], ["In", "2a", 0.75, 0.25, 0], ["Ge", "2c", 0.25, 0.25, 0.8178], ["F", "2b", 0.75, 0.25, 0.5]], "relaxed_in": "r²SCAN+rVV10", "before_relaxation": {"source": "a calculated one, made by putting other elements into a structure from the Materials Project or the Crystallography Open Database and relaxing it with the learned potential PET-OMat", "space_group": "P4/nmm", "origin_choice": 2, "cell": {"a": 4.542, "c": 9.703}, "sites": [["Ba", "2c", 0.25, 0.25, 0.3486], ["In", "2a", 0.75, 0.25, 0], ["Ge", "2c", 0.25, 0.25, 0.8191], ["F", "2b", 0.75, 0.25, 0.5]]}}, "notes_on_the_results": {"notes": ["Through its 4 F, Ba shares edges with 4 Ba, and corners with 4 Ba (Ba–F–Ba 115°). That count leaves out In and Ge.", "No moments survive from a start with parallel spins.", "It has no gap, as the valence and conduction bands overlap, by at least 0.43 eV.", "Its bands, in r²SCAN+rVV10, touch or overlap only slightly, and that functional can close a real gap."]}, "run_times": {"relaxation_and_ground_state": ["The learned potential PET-MAD, first guess at the structure, which DFT may not use (8 atoms): 10 s on 4 vCPUs (Intel Xeon).", "r²SCAN+rVV10 single point, 4 runs (8 atoms): from 10 s (192 k-points, light settings) to 17 s (486 k-points) on 4 vCPUs, summing to 50 s.", "r²SCAN+rVV10 relaxation, 2 runs (8 atoms): 9 s (196 k-points, 6 steps) and 16 s (486 k-points, 4 steps) on 16 vCPUs.", "r²SCAN+rVV10 single point with band energies, 2 runs (8 atoms, 256 k-points): 7 s (bands at 126 k-points) and 14 s (bands at 379 k-points) on 16 vCPUs (AMD EPYC).", "r²SCAN+rVV10 single point with band energies, 2 runs (8 atoms, 256 k-points): 8 s (bands at 15 k-points) and 14 s (bands at 17 k-points) on 4 vCPUs (AMD EPYC).", "Together these used 18 vCPU-minutes."]}}